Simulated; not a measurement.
{"formula": "Ag6Mo10O33", "space_group": "P-1", "property": "relaxed structure and formation energy", "method": {"name": "r²SCAN", "program": "dft", "known_error": "On oxides and halides in our tests, it missed measured formation enthalpies by 0.07 eV per atom and volumes by 1% on average. Its competing phases and elements may have used any of our builds. Put on one zero, their energies agreed within 0.13 meV per atom in nine of ten, but about one magnetic run in fifty ended in another state."}, "notes": ["The hull is built from a list of measured and predicted phases of these elements, in the same method. Most of those were relaxed by a learned potential and then loosely by DFT, which in a few left the potential's cell as it was.", "In our tests the cohesive energies of 22 transition metals missed by 0.4 eV per atom on average, and a compound carries its elements' errors in proportion.", "A label such as Ag1 counts that element's sites, in the structure's order.", "The formation energy is relative to fcc Ag, bcc Mo and O₂ molecules.", "Our list of phases has no other structure of this formula, so none was compared.", "r²SCAN puts Cu's and Ag's filled d levels too high, so such a compound's gap is typically 0.8 to 1.5 eV too narrow, and can close."], "values": {"formation_energy_eV_per_atom": -1.739, "energy_above_hull_meV_per_atom": 15, "cohesive_energy_eV_per_atom": 5.15, "band_gap_eV": 2.03, "gap_is_direct": false, "least_direct_gap_eV": 2.06, "density_g_per_cm3": 5.44, "volume_Å3_per_atom": 13.31, "magnetic_order": "none", "dimensions_of_bonding": 3, "is_polar": false, "nearest_neighbours_Å": {"Mo–O": 1.7, "Ag–O": 2.27}, "neighbours": {"Ag1": "6 O at 2.32 to 2.73 Å and 1 Ag at 2.91 Å [1 more O at 3.02 Å]", "Ag2": "5 O at 2.34 to 2.62 Å [1 more O at 3.13 Å]", "Ag3": "6 O at 2.27 to 2.62 Å and 1 Ag at 2.91 Å [distorted AgO₆ trigonal prism]", "Mo1": "6 O (2 at 1.71, 2 at 1.93 to 1.96 and 2 at 2.24 to 2.36 Å, the nearest two 107° apart) [MoO₆ octahedron, uneven bonds, angles 72 to 107°]", "Mo2 and Mo3": "6 O (4 at 1.71 to 1.97 and 2 at 2.21 to 2.38 Å) [MoO₆ octahedron, uneven bonds, angles 72 to 105°]", "Mo4": "6 O (4 at 1.72 to 1.91 and 2 at 2.36 to 2.37 Å) [MoO₆ octahedron, uneven bonds, angles 74 to 104°]", "Mo5": "6 O (2 at 1.70 to 1.73 and 4 at 1.94 to 2.35 Å, the nearest two 106° apart) [MoO₆ octahedron, uneven bonds, angles 72 to 106°]", "O1": "4 Mo (2 at 2.21 and 2 at 2.36 Å)", "O2": "3 Mo (1 at 1.90, 1 at 2.24 and 1 at 2.36 Å) and 1 Ag at 2.51 Å", "O3, O10 and O14": "1 Mo at 1.70 to 1.71 Å and 1 Ag at 2.27 to 2.38 Å (Mo–O–Ag 141 to 155°)", "O4 and O9": "2 Mo (1 at 1.72 to 1.73 and 1 at 2.37 to 2.38 Å) (130 to 132° apart)", "O5 and O13": "2 Mo at 1.90 to 1.93 Å (114 to 116° apart) and 1 Ag at 2.53 to 2.62 Å", "O6, O7, O12 and O17": "1 Mo at 1.71 to 1.74 Å and 2 Ag at 2.36 to 2.73 Å", "O8 and O11": "3 Mo (2 at 1.93 to 1.98 and 1 at 2.23 to 2.25 Å, the nearest two 149° apart)", "O15": "1 Mo at 1.73 Å and 2 Ag at 2.31 and 2.67 Å", "O16": "3 Mo (1 at 1.97, 1 at 2.14 and 1 at 2.35 Å) and 1 Ag at 2.34 Å"}, "shortest_distances_of_other_pairs_Å": {"Mo–Mo": 3.21, "Ag–Mo": 3.61}, "lowest_mixture_of_other_formulas": [{"formula": "Ag4Mo5O17", "space_group": "P-1", "share_of_atoms": 0.796, "formation_energy_eV_per_atom": -1.674, "structure_is_by_analogy": true}, {"formula": "MoO3", "space_group": "P2_1/c", "share_of_atoms": 0.204, "formation_energy_eV_per_atom": -2.069, "structure_is_from": "the Materials Project"}], "energy_above_that_mixture_meV_per_atom": 15}, "measured": ["Measured: density 5.26 g/cm³ (single crystal, X-ray density).", "Measured: volume 13.71 Å³/atom (diffraction)."], "structure": {"cell": {"a": 7.527, "b": 8.18, "c": 11.269, "alpha": 83.68, "beta": 77.36, "gamma": 74.75}, "sites": [["Ag", "2i", 0.1606, 0.478, 0.2098], ["Ag", "2i", 0.347, 0.0146, 0.2474], ["Ag", "2i", 0.494, 0.4472, 0.7621], ["Mo", "2i", 0.0678, 0.7647, 0.5074], ["Mo", "2i", 0.1505, 0.2041, 0.97], ["Mo", "2i", 0.182, -0.0007, 0.6842], ["Mo", "2i", 0.2904, 0.797, 0.9836], ["Mo", "2i", 0.4348, 0.2281, 0.4922], ["O", "1a", 0, 0, 0], ["O", "2i", 0.0302, 0.0115, 0.3764], ["O", "2i", 0.0373, 0.6201, 0.6264], ["O", "2i", 0.0993, 0.1713, 0.7742], ["O", "2i", 0.1054, 0.6686, 0.0218], ["O", "2i", 0.1787, 0.2122, 0.1181], ["O", "2i", 0.1778, 0.6512, 0.3814], ["O", "2i", 0.1864, 0.1756, 0.5188], ["O", "2i", 0.215, 0.8273, 0.7879], ["O", "2i", 0.2574, 0.3539, 0.8887], ["O", "2i", 0.2937, 0.8242, 0.5303], ["O", "2i", 0.327, 0.8006, 0.1301], ["O", "2i", 0.3484, 0.0065, 0.9208], ["O", "2i", 0.3915, 0.3826, 0.5917], ["O", "2i", 0.4049, 0.3306, 0.3531], ["O", "2i", 0.4432, 0.0148, 0.6216], ["O", "2i", 0.4839, 0.6509, 0.9147]], "relaxed_in": "r²SCAN", "before_relaxation": {"source": "a calculated one from the Materials Project", "space_group": "P-1", "cell": {"a": 7.667, "b": 8.442, "c": 11.47, "alpha": 82.43, "beta": 77.37, "gamma": 73.87}, "sites": [["Ag", "2i", 0.1618, 0.478, 0.2111], ["Ag", "2i", 0.3465, 0.0054, 0.2482], ["Ag", "2i", 0.4448, 0.4763, 0.7622], ["Mo", "2i", 0.0717, 0.7691, 0.51], ["Mo", "2i", 0.144, 0.1979, 0.9696], ["Mo", "2i", 0.1835, 0.0003, 0.6818], ["Mo", "2i", 0.2967, 0.7968, 0.9849], ["Mo", "2i", 0.4312, 0.2256, 0.4888], ["O", "1a", 0, 0, 0], ["O", "2i", 0.0312, 0.0079, 0.3786], ["O", "2i", 0.0375, 0.6272, 0.6323], ["O", "2i", 0.0976, 0.1676, 0.7729], ["O", "2i", 0.1128, 0.6703, 0.0242], ["O", "2i", 0.1725, 0.203, 0.1175], ["O", "2i", 0.1845, 0.6534, 0.3881], ["O", "2i", 0.1849, 0.1757, 0.5182], ["O", "2i", 0.2192, 0.8287, 0.7875], ["O", "2i", 0.2456, 0.3508, 0.8883], ["O", "2i", 0.2958, 0.826, 0.5342], ["O", "2i", 0.337, 0.7961, 0.1305], ["O", "2i", 0.3489, 0.0055, 0.9206], ["O", "2i", 0.39, 0.3751, 0.5887], ["O", "2i", 0.4022, 0.3348, 0.3491], ["O", "2i", 0.4461, 0.0126, 0.6207], ["O", "2i", 0.4904, 0.6521, 0.9153]]}}, "notes_on_the_results": {"notes": ["DFT reaches this structure both by itself and after a learned potential has taken the relaxation's first steps. No distortion of lower symmetry was looked for, except any that an order of spins or orbitals brings, so the crystal may be unstable against one.", "Through its 6 O, Ag1 shares a face with 1 Ag, and corners with 1 Ag (Ag–O–Ag 100°) and 7 Mo. Through its 5 O, Ag2 shares corners with 2 Ag (Ag–O–Ag 98 to 100°) and 10 Mo. Through its 6 O, Ag3 shares a face with 1 Ag, and corners with 1 Ag (Ag–O–Ag 98°) and 6 Mo. Through its 6 O, each Mo shares edges with 2 to 4 Mo, and corners with 2 to 6 Ag and 2 Mo (Mo–O–Mo 130 to 180°).", "The MoO₃ in the mixture lies 28 meV per atom below a measured form, which is in space group Pnma (COD 9014987).", "The relaxed crystal is itself among the listed phases, one from the Materials Project, and the Materials Project or the COD lists a sample in its space group.", "No moments survive from a start with parallel spins.", "The band gap is indirect, from the zone-boundary point k = (0, 0.5, 0.5) to a point near k = (0.44, −0.2, 0.09). The least direct gap lies at the zone-boundary point k = (0.5, 0, 0.5). Here k is in the reciprocal axes of the conventional cell."]}, "run_times": {"relaxation_and_ground_state": ["The learned potential PET-MAD, first guess at the structure, which DFT may not use (49 atoms): 22 s on 4 vCPUs (AMD EPYC).", "r²SCAN single point, 3 runs (49 atoms): from 22 s to 29 s (both of those: 18 k-points, spin-polarised) on 16 vCPUs (AMD EPYC), summing to 74 s.", "r²SCAN relaxation, 2 runs (49 atoms, 8 steps): 23 s (12 k-points) and 37 s (18 k-points) on 16 vCPUs.", "r²SCAN single point with band energies, 3 runs (49 atoms, 18 k-points): from 14 s (bands at 15 k-points) to 54 s (bands at 96 k-points) on 16 vCPUs (AMD EPYC), summing to 95 s.", "Together these used 63 vCPU-minutes."]}}